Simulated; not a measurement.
{"formula": "CsTlTcCl6", "space_group": "P-31c", "property": "magnetic ground state among collinear orders", "method": {"name": "r²SCAN+rVV10", "program": "dft", "known_error": "On insulators without a U in our tests, it told rightly whether a magnet has a net moment or is an antiferromagnet in 124 of 135, missed measured ordered moments by 0.4 μB on average, and gave an order to 9 of 22 that really have none. Its competing phases and elements may have used any of our builds. Put on one zero, their energies agreed within 0.13 meV per atom in nine of ten, but about one magnetic run in fifty ended in another state."}, "notes": ["The moments are spins alone, and a site's is that within a sphere whose radius is about 0.4 of its atom's shortest bond. That holds only a third to three quarters of a 4d or 5d ion's spin.", "The values with spin–orbit coupling rest on a further run, with no atom moved and the spins started along c. All the others leave it out.", "Without a U, the gap in r²SCAN+rVV10 of a compound with moments on an open d shell can be several times too narrow."], "caution": "Some of these results are doubtful; see the notes after them.", "structure": {"cell": {"a": 7.722, "c": 11.583}, "sites": [["Cs", "2b", 0, 0, 0], ["Tl", "2c", "1/3", "2/3", 0.25], ["Tc", "2d", "2/3", "1/3", 0.25], ["Cl", "12i", 0.0794, 0.4214, 0.6323]], "relaxed_in": "r²SCAN+rVV10", "starting_structure": "a calculated one from the Alexandria database"}, "values": {"magnetic_order": "antiferromagnetic", "kind_of_order_is_decided_in_this_method": true, "net_moment_μB_per_formula_unit": 0.0, "site_moments_μB": {"Tc": [2.04, -2.04], "Cl": [0.05, -0.05]}, "with_spin_orbit": {"sizes_of_spin_moments_μB": {"Tc": 2.04}}, "without_it_on_the_same_k_points": {"sizes_of_spin_moments_μB": {"Tc": 2.04}}, "list_of_orders": [{"order": "the ground state's order (spins opposed in 2/3 of the Tc–Tc pairs at 7.31 Å)", "energy_meV_per_magnetic_atom": -6.0}, {"order": "spins opposed in half of the Tc–Tc pairs at 7.31 Å", "energy_meV_per_magnetic_atom": -5.9}, {"order": "spins opposed in 1/3 of the Tc–Tc pairs at 7.31 Å", "energy_meV_per_magnetic_atom": -5.8}, {"order": "spins opposed in all of the Tc–Tc pairs at 7.31 Å", "energy_meV_per_magnetic_atom": -1.2}, {"order": "parallel spins", "energy_meV_per_magnetic_atom": 0}]}, "ground_state": {"method": "r²SCAN+rVV10", "program": "dft", "energy_above_hull_meV_per_atom": 118}, "notes_on_the_results": {"notes": ["By their coarse meshes of k-points, the list's energies can be several meV off.", "Spins are opposed in 2/3 of the Tc–Tc pairs at 7.31 Å and in 2/3 at 7.72 Å. The spins form alternating (110) layers, 3.9 Å apart. With its spins parallel, the net moment is 3.00 μB per formula unit, which counts the spin outside the spheres too.", "This is the lowest state found from 11 collinear starts. The list's distances and energies, per Tc, are from rougher runs with fewer k-points, on the structure relaxed from parallel spins. With the two compared states relaxed and with the full k-points, this state lies 6.1 meV per Tc below parallel spins. The list leaves out the state without moments, which lies at +1550."]}}